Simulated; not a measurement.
{"formula": "Bi2Ir2O7", "space_group": "Fd-3m", "property": "core-level shift in X-ray photoemission", "of": {"line": "Ir 4f", "reference": "iridium, in space group 225"}, "method": {"name": "r²SCAN without spin–orbit coupling, with a core electron lifted to the Fermi level on one atom in a supercell of 88 atoms, and the valence electrons relaxed (ΔSCF). Our own script subtracts the reference crystal's result", "program": "VASP 6.6.1", "known_error": "In our tests on 43 lines of metals it missed the measured shifts by 0.3 eV on average, and Pd's and Pt's in intermetallics were about 0.6 too high."}, "notes": ["A positive shift is a higher binding energy than the reference's. The initial-state part is from the level's depth in the ground state, and the screening part is positive where the hole is screened less well than in the reference. Satellites, vibrations and surfaces are left out.", "The level's depth is from the crystal's own cell, and the screening part from two runs of the supercell with the same settings, with the hole and without. There the hole's atom is a species of its own, and the others may have softer PAW files.", "The reference was calculated at its measured structure."], "structure": {"origin_choice": 2, "cell": {"a": 10.333}, "sites": [["Bi", "16c", 0, 0, 0], ["Ir", "16d", 0.5, 0.5, 0.5], ["O", "8a", 0.125, 0.125, 0.125], ["O", "48f", 0.4191, 0.125, 0.125]], "relaxed_in": "r²SCAN", "starting_structure": "a calculated one from the Materials Project"}, "values": {"binding_energy_from_the_fermi_level_eV": 61.24, "binding_energy_shift_eV": 0.44, "initial_state_part_eV": 0.18, "screening_part_eV": 0.26, "counted_from": "the Fermi level", "reference_counted_from": "the Fermi level"}, "ground_state": {"method": "r²SCAN", "program": "our DFT code", "energy_above_hull_meV_per_atom": 0, "magnetic_order": "none"}, "run_times": {"this_property": ["VASP, r²SCAN ground state with its core levels, 2 runs: 13 s (1 atom, 24×24×24 k-mesh) and 3.1 min (22 atoms, 7×7×7 k-mesh) on 16 vCPUs (AMD EPYC).", "VASP, r²SCAN ΔSCF core-level binding energy from a ground state and a core-hole run, 2 runs: 4.0 min (27 atoms, 4×4×4 k-mesh) and 12 min (88 atoms, 3×3×3 k-mesh) on 16 vCPUs (Intel Xeon).", "Together these used 5.1 vCPU-hours.", "Its runs, timed or not, include those on its reference."]}}